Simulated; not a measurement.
{"formula": "C18H12ClN2O2Rh", "space_group": "P-1", "property": "band gap", "method": {"name": "HSE06, without phonons or spin–orbit coupling, but for the values that name the coupling", "program": "dft", "known_error": ""}, "notes": ["If this gap lies between the filled and the empty d levels of Rh, excitations within that shell can absorb light far below it.", "HSE06's band edges were sought on its k-mesh, at points where the ground state's bands lie at or near their edges, and where its own levels pointed to a narrower gap. So a place that symmetry doesn't fix is usually taken from those bands, and is only rough.", "Coordinates of k are in the reciprocal axes of the conventional cell."], "structure": {"cell": {"a": 6.89, "b": 9.082, "c": 13.867, "alpha": 94.87, "beta": 103.58, "gamma": 105.42}, "sites": [["N", "2i", 0.209, 0.0984, 0.1836], ["N", "2i", 0.2421, 0.2675, 0.0848], ["H", "2i", 0.1566, 0.8127, 0.3194], ["H", "2i", 0.1575, 0.0887, 0.3251], ["H", "2i", 0.189, 0.671, 0.1652], ["H", "2i", 0.1349, 0.4568, 0.0578], ["H", "2i", 0.2428, 0.8106, 0.0208], ["H", "2i", 0.243, 0.3895, 0.9648], ["H", "2i", 0.2861, 0.8112, 0.5671], ["H", "2i", 0.2873, 0.8503, 0.746], ["H", "2i", 0.3047, 0.029, 0.4707], ["H", "2i", 0.3158, 0.2861, 0.5523], ["H", "2i", 0.3173, 0.3266, 0.7312], ["H", "2i", 0.4116, 0.4949, 0.0824], ["Rh", "2i", 0.15, 0.3966, 0.2775], ["C", "2i", 0.0791, 0.5252, 0.3694], ["C", "2i", 0.1786, 0.8718, 0.2566], ["C", "2i", 0.1817, 0.022, 0.2629], ["C", "2i", 0.1977, 0.7922, 0.1684], ["C", "2i", 0.2273, 0.8676, 0.0893], ["C", "2i", 0.2077, 0.2471, 0.1748], ["C", "2i", 0.2378, 0.0249, 0.0975], ["C", "2i", 0.2621, 0.1356, 0.0344], ["C", "2i", 0.2597, 0.4119, 0.045], ["C", "2i", 0.2861, 0.1232, 0.9378], ["C", "2i", 0.2936, 0.9239, 0.6029], ["C", "2i", 0.2944, 0.9452, 0.7032], ["C", "2i", 0.3027, 0.0465, 0.5486], ["C", "2i", 0.2987, 0.1108, 0.8517], ["C", "2i", 0.3038, 0.0911, 0.7505], ["C", "2i", 0.3119, 0.1912, 0.5949], ["C", "2i", 0.3127, 0.2144, 0.6952], ["C", "2i", 0.3999, 0.4061, 0.3621], ["O", "2i", 0.0301, 0.6021, 0.4227], ["O", "2i", 0.4405, 0.5883, 0.5859], ["Cl", "2i", 0.1694, 0.6131, 0.8404]], "relaxed_in": "r²SCAN+rVV10", "starting_structure": "a measured one from the Crystallography Open Database"}, "values": {"band_gap_eV": 2.69, "gap_type": "indirect, but nearly direct", "valence_top_at": "near k = (0.28, 0.33, 0.14)", "conduction_bottom_at": "Γ", "least_direct_gap_eV": 2.72, "least_direct_gap_at": "Γ", "band_gap_with_spin_orbit_eV": 2.69}, "ground_state": {"method": "r²SCAN+rVV10", "program": "dft", "energy_above_hull_meV_per_atom": 297, "band_gap_eV": 2.11, "magnetic_order": "none"}, "notes_on_the_results": {"notes": ["Spin–orbit coupling doesn't change the gap in r²SCAN on this structure, and so is taken not to change HSE06's.", "The remaining notes are on the crystal's structure and ground state.", "Its volume ends 7% smaller than in the measured structure from which it began. The calculation leaves out thermal and zero-point expansion."]}, "run_times": {"this_property": ["HSE06 single point with band energies (72 atoms, 12 k-points, bands at 7 k-points): 48 s on 32 vCPUs (Intel Xeon).", "r²SCAN single point, 2 runs (72 atoms): 14 s (18 k-points) and 59 s (56 k-points) on 16 vCPUs (Intel Xeon).", "r²SCAN single point with band energies, 2 runs (72 atoms, 18 k-points): 22 s (bands at 22 k-points) and 51 s (bands at 59 k-points) on 16 vCPUs (Intel Xeon).", "r²SCAN+SOC single point with band energies (72 atoms, 18 k-points, with a search for the band edges over many further k-points): 70 s on 16 vCPUs (Intel Xeon).", "Together these used 83 vCPU-minutes.", "Of these, the runs added for a study of the band edges with spin–orbit coupling (methods run: r²SCAN, r²SCAN+SOC) used 58 vCPU-minutes.", "A calculation may also rest on runs that weren't added for it."]}}